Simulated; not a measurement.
{"formula": "LaCe2Pd2Cu2Si4", "space_group": "Immm", "property": "plasma frequency and Fermi velocity", "method": {"name": "r²SCAN", "program": "The DFT code and BoltzTraP2 26.3.1", "known_error": "In our tests on 28 metals, its plasma frequencies missed the measured ones by 13% in the median and were mostly too high, most of all in the magnets Fe and FeSn, at 1.7 and 2.6 times the measured."}, "notes": ["The sums over the Fermi surface are at 300 K, without spin–orbit coupling. The plasma frequency is Drude's, unscreened. All electrons are taken to have one mean free path λ, which isn't calculated. Correlations that make electrons heavier are left out.", "These are the figures of the magnetic order that is given, and can change much with that order.", "Where Ce's 4f states lie at the Fermi level, their correlation can make the real velocity and plasma frequency far lower.", "The remaining notes are on the crystal's structure and ground state.", "r²SCAN leaves the 4f electron of trivalent Ce at the Fermi level, which can make an insulator a metal. A partly filled 4f shell has several states in r²SCAN, and a calculation can end in one that is up to 0.1 eV per atom above the lowest.", "r²SCAN can give a metal moments that are too large, or that the real one lacks, and can choose the wrong order."], "caution": "Some of these results are doubtful; see the notes after them.", "structure": {"cell": {"a": 4.184, "b": 4.23, "c": 24.203}, "sites": [["La", "2a", 0, 0, 0], ["Ce", "4j", 0.5, 0, 0.347], ["Pd", "4j", 0.5, 0, 0.0995], ["Cu", "4i", 0, 0, 0.2493], ["Si", "4i", 0, 0, 0.4499], ["Si", "4j", 0.5, 0, 0.1995]], "relaxed_in": "r²SCAN", "starting_structure": "a calculated one from the Open Quantum Materials Database"}, "values": {"plasma_frequency_eV": 2.49, "rms_fermi_velocity_1e5_m_per_s": 2.41, "resistivity_times_mean_free_path_1e-16_ohm_m2": 21.7, "lowest_plasma_frequency_eV": 2.33, "highest_plasma_frequency_eV": 2.58, "resistivity_times_mean_free_path_along_best_axis_1e-16_ohm_m2": 19.6, "resistivity_times_mean_free_path_along_worst_axis_1e-16_ohm_m2": 23.2}, "ground_state": {"method": "r²SCAN", "program": "dft", "energy_above_hull_meV_per_atom": 11, "magnetic_order": "antiferromagnetic"}, "notes_on_the_results": {"notes": ["The plasma frequency is 2.58 eV along c, 2.55 along b and 2.33 along a, with a root mean square of 2.49. On their own k-mesh, these sums have 0.79 states per eV and atom at the Fermi level.", "The resistivity times λ is 19.6 × 10⁻¹⁶ Ω m² along c, 22.7 along b and 23.2 along a, with a harmonic mean of 21.7.", "A check of the slopes at some points suggests that the interpolation makes the plasma frequency about 3% too low."]}, "run_times": {"this_property": ["r²SCAN single point with band energies, 46 runs (22 atoms, 196 k-points, spin-polarised): from 66 s (bands at 74 k-points) to 2.9 min (bands at 330 k-points) on 16 vCPUs (AMD EPYC), summing to 91 min.", "BoltzTraP2, band interpolation and Boltzmann transport, 5 runs (22 atoms): from 4 s (22 bands, 74 irreducible k-points) to 44 s (24 bands, 2,929 irreducible k-points) on 4 vCPUs (Intel Xeon), summing to 67 s.", "BoltzTraP2, band interpolation and Boltzmann transport (22 atoms, 24 bands, 7,928 irreducible k-points): 2.9 min on 32 vCPUs (Intel Xeon).", "Together these used 26 vCPU-hours."]}}